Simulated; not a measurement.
{"formula": "Ti3NbPd2", "space_group": "P4/mmm", "property": "Bader charges", "method": {"name": "r²SCAN, with Bader's analysis of the density", "program": "our DFT code", "known_error": "In our tests on over 100 crystals, our DFT code's and VASP's mean charges of an element differed by 0.01 e in the median, and by about 0.3 e at most, in perchlorates, where our DFT code's match a calculation with all the electrons."}, "notes": ["Sites are numbered by element in the order of the structure's list, and are given only where an element's atoms differ by 0.05 e or more.", "A Bader charge is not an oxidation state: in a salt it's usually smaller, and in an alloy it also counts how the atoms share the space.", "Our own script averages the atoms' charges, and gives any maximum of the density on a bond between two like atoms of a non-metal or metalloid to those atoms.", "Electrons between the atoms, as in an electride, count as an atom's unless the density has a maximum there."], "structure": {"cell": {"a": 3.228, "c": 9.299}, "sites": [["Ti", "1a", 0, 0, 0], ["Ti", "2g", 0, 0, 0.3323], ["Nb", "1d", 0.5, 0.5, 0.5], ["Pd", "2h", 0.5, 0.5, 0.1565]], "relaxed_in": "r²SCAN", "starting_structure": "a calculated one from the Alexandria database"}, "values": {"mean_charges_e": {"Ti": 1.17, "Nb": -0.66, "Pd": -1.43}, "charges_of_unlike_sites_e": {"Ti1": 1.46, "Ti2": 1.02}, "mean_basin_volumes_Å3": {"Ti": 11.1, "Nb": 20.7, "Pd": 21.4}}, "ground_state": {"method": "r²SCAN", "program": "our DFT code", "energy_above_hull_meV_per_atom": 54, "magnetic_order": "none"}, "run_times": {"this_property": ["Our DFT code, r²SCAN single point with Bader charges (6 atoms, 968 k-points): 15 s on 4 vCPUs (AMD EPYC)."]}}